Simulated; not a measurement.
{"formula": "CuAlSe2", "space_group": "I-42d", "property": "an insulator's optical gap, which is its quasiparticle gap less the exciton's binding", "method": {"name": "G₀W₀ with the Wannier–Mott model, starting from the crystal as relaxed in r²SCAN", "program": "dft", "as_run": ["Optical gap by G₀W₀, with the Wannier–Mott model in place of the Bethe–Salpeter equation, in the DFT code, from r²SCAN's states on its structure from r²SCAN. Spin–orbit coupling, phonons and the ions' screening are left out."], "by_quantity": ["optical gap: G₀W₀ and the Wannier–Mott model, for the lowest exciton, which may be dark or indirect; with the binding by the Wannier–Mott model"], "in_general": "The lowest singlet exciton's binding energy is taken off G₀W₀'s gap from r²SCAN. Spin–orbit coupling, phonons and the ions' screening are left out. The result missed 45 measured optical gaps above 3 eV by 0.4 eV on average, against HSE06's 0.8. It averaged 0.3 eV too low above 5 eV. Those tests extrapolated the basis, where this calculation takes the DFT code's correction for it, and their errors needn't hold where compact d or f levels form a band edge. The DFT code calculates the quasiparticle levels and solves the equation. Our own scripts extrapolate both in k-points, apply the DFT code's correction for the incomplete basis, subtract the binding from the gap, and use the Wannier–Mott formula for an exciton that is too wide.", "caveats": ["No parameter was fitted to measurement, but r²SCAN is G₀W₀'s usual start here because it came nearest to measured gaps in tests, which may have included this crystal."]}, "notes": ["Optical gap by G₀W₀, with the Wannier–Mott model in place of the Bethe–Salpeter equation, in the DFT code, from r²SCAN's states on its structure from r²SCAN. Spin–orbit coupling, phonons and the ions' screening are left out."], "caution": "Some of these results are doubtful; see the notes after them.", "structure": {"cell": {"a": 5.595, "c": 11.049}, "sites": [["Cu", "4a", 0, 0, 0], ["Al", "4b", 0, 0, 0.5], ["Se", "8d", 0.2526, 0.25, 0.125]], "relaxed_in": "r²SCAN", "starting_structure": "a measured one from the Crystallography Open Database"}, "values": {"optical_gap_by_G₀W₀_and_the_Wannier–Mott_model_in_eV": "2.41 (with the binding by the Wannier–Mott model)", "energy_of_the_lowest_direct_exciton_by_G₀W₀_and_the_Wannier–Mott_model_in_eV": 2.41, "excess_of_the_least_direct_gap_over_the_band_gap_by_G₀W₀_before_the_exciton_in_eV": 0, "binding_energy_of_the_exciton_that_the_optical_gap_counts_in_eV": "0.03 (by the Wannier–Mott model)", "band_gap_by_G₀W₀_before_the_exciton_in_eV": 2.44, "is_found_to_have_a_dark_or_weak_lowest_exciton_with_no_bright_line_within_0.4_eV_(counted_as_no_if_its_brightness_isn't_calculated)": false}, "notes_on_the_results": {"notes": ["Band gap by G₀W₀: 2.44 eV, direct, at Γ.", "The bands' curvature at r²SCAN's least direct gap suggests an exciton with a radius of 32 Å, too wide for the equation's k-meshes, so the equation wasn't tried. The Wannier–Mott model stands in, with r²SCAN's masses and an electronic permittivity of 6.97 by perturbation theory. It gives a binding energy of 0.03 eV. The exciton's brightness isn't calculated.", "Optical gap: 2.41 eV, with a numerical error of about 0.25 eV. That error's share from the basis isn't measured for this crystal, but is taken as 40% of G₀W₀'s correction for it, and at least 0.25 eV.", "The compact d levels of Cu converge very slowly with the basis in GW, so where they form a band edge, the gap rests on the DFT code's correction for that basis, and may be off by a few tenths of an eV."], "on_the_method": {"caveats": ["The bands' curvature at r²SCAN's least direct gap suggests an exciton with a radius of 32 Å, too wide for the equation's k-meshes, so the equation wasn't tried. The Wannier–Mott model stands in, with r²SCAN's masses and an electronic permittivity of 6.97 by perturbation theory. It gives a binding energy of 0.03 eV.", "The compact d levels of Cu converge very slowly with the basis in GW, so where they form a band edge, the gap rests on the DFT code's correction for that basis, and may be off by a few tenths of an eV."], "uncertainty_of_the_calculation": {"optical gap": "0.25 eV"}}}, "run_times": {"this_calculation": ["G₀W₀@r²SCAN quasiparticle energies with their ground state (8 atoms, 32 k-points, 447 bands, 100 eV screening cutoff): 30 s on 4 vCPUs (Intel Xeon).", "G₀W₀@r²SCAN quasiparticle energies with their ground state (8 atoms, 75 k-points, 447 bands, 100 eV screening cutoff): 16 s on 16 vCPUs (AMD EPYC).", "G₀W₀@r²SCAN quasiparticle energies without the basis correction, with their ground state (8 atoms, 75 k-points, 447 bands, 100 eV screening cutoff): 53 s on 4 vCPUs (Intel Xeon).", "G₀W₀@r²SCAN quasiparticle energies with the basis correction, with their ground state (8 atoms, 75 k-points, 291 bands, 100 eV screening cutoff): 43 s on 4 vCPUs (Intel Xeon).", "r²SCAN single point with band energies, 2 runs (8 atoms): 6 s (75 k-points, bands at 15 k-points) and 16 s (245 k-points, bands at 53 k-points) on 4 vCPUs (AMD EPYC).", "r²SCAN DFPT permittivity and Born charges with their ground state (8 atoms, 245 k-points, 640-point k-mesh for the field's response in a reduced basis, 1,760-point k-mesh for the sum of the electric susceptibility): 4.2 min on 16 vCPUs (AMD EPYC).", "Together these used 81 vCPU-minutes."]}}